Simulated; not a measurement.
{"formula": "Re2BrCl8", "space_group": "C2/m", "property": "magnetic ground state among collinear orders", "method": {"name": "r²SCAN+rVV10", "program": "dft", "known_error": "On oxides and halides that come out as metals without a U in our tests, it told rightly whether a magnet has a net moment or is an antiferromagnet in 25 of 44, and gave moments to 32 of 38 that have no magnetic order. Its competing phases and elements may have used any of our builds. Put on one zero, their energies agreed within 0.13 meV per atom in nine of ten, but about one magnetic run in fifty ended in another state."}, "notes": ["The moments are spins alone, and a site's is that within a sphere whose radius is about 0.4 of its atom's shortest bond. That holds only a third to three quarters of a 4d or 5d ion's spin.", "A label such as Cl3 counts that element's sites, in the structure's order.", "The values with spin–orbit coupling rest on a further run, with no atom moved and the spins started along c. All the others leave it out.", "Without a U, r²SCAN+rVV10 can turn an insulating oxide or halide with moments into a metal.", "The magnetic orders were compared without spin–orbit coupling, which is strong on Re, and can change which is lowest.", "r²SCAN+rVV10 can give a metal moments that are too large, or that the real one lacks, and can choose the wrong order."], "caution": "Some of these results are doubtful; see the notes after them.", "values": {"magnetic_order": "antiferromagnetic", "kind_of_order_is_decided_in_this_method": true, "net_moment_μB_per_formula_unit": 0.0, "site_moments_μB": {"Re": [0.78, -0.78], "Cl3": [0.07, -0.07]}, "with_spin_orbit": {"sizes_of_spin_moments_μB": {"Re": 0.73}}, "without_it_on_the_same_k_points": {"sizes_of_spin_moments_μB": {"Re": 0.79}}, "list_of_orders": [{"order": "the ground state's order (spins opposed in all of the Re–Re pairs at 2.66 Å, all at 5.45 Å and all at 6.33 Å)", "energy_meV_per_magnetic_atom": -24}, {"order": "spins opposed in all of the Re–Re pairs at 2.66 Å, none at 5.45 Å and all at 6.33 Å", "energy_meV_per_magnetic_atom": -16.1}, {"order": "spins opposed in all of the Re–Re pairs at 2.66 Å, all at 5.45 Å and half at 6.33 Å", "energy_meV_per_magnetic_atom": -9.4}, {"order": "spins opposed in all of the Re–Re pairs at 2.66 Å, none at 5.45 Å and half at 6.33 Å", "energy_meV_per_magnetic_atom": -9.0}, {"order": "parallel spins (0.3 μB on Re)", "energy_meV_per_magnetic_atom": 0}]}, "structure": {"cell": {"a": 7.369, "b": 10.506, "c": 7.586, "beta": 97}, "sites": [["Re", "4i", 0.0973, 0, 0.668], ["Br", "2a", 0, 0, 0], ["Cl", "4i", 0.226, 0, 0.4057], ["Cl", "4i", 0.3911, 0, 0.8036], ["Cl", "8j", 0.0899, 0.2151, 0.6951]], "relaxed_in": "r²SCAN+rVV10", "starting_structure": "a calculated one from the Alexandria database"}, "ground_state": {"method": "r²SCAN+rVV10", "program": "dft", "energy_above_hull_meV_per_atom": 112}, "notes_on_the_results": {"notes": ["By their coarse meshes of k-points, the list's energies can be several meV off.", "Spins are opposed in all of the Re–Re pairs at 2.77 Å. The spins form alternating (001) layers, 2.5 to 5.0 Å apart. The pairs that Br bridges at over 140° are Re–Br–Re at 5.40 Å (180°), all opposed.", "No state is clearly lower than this one, of those found from 18 collinear starts. The list's distances and energies, per Re, are from rougher runs with fewer k-points, on the structure relaxed from parallel spins. With the two compared states relaxed and with the full k-points, this state lies 31 meV per Re below parallel spins. The list leaves out further states, from −4.5 up.", "The ground state's Fermi level lies about 0.4 eV below a gap of about 0.5 eV, with 1 hole between them for every 11 atoms."]}}